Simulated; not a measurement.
{"formula": "Gd2RhAl3", "space_group": "P6_3/mmc", "property": "electric field gradients and quadrupole couplings", "method": {"name": "r²SCAN", "program": "dft", "known_error": "In our tests on 74 crystals, none a known magnet or with a U, 83 quadrupole couplings lay typically 10% from the measured ones, but small ones can be far off, and in four salts with nearly degenerate d orbitals Fe's Mössbauer splittings were mostly 1.6 to 3 times too large."}, "notes": ["The gradients are for atoms at rest. Vzz is the tensor's principal value of largest size. A coupling is the size of eQVzz/h, for the isotope's tabulated quadrupole moment Q (Stone, IAEA, INDC(NDS)-0833, 2021).", "Spin–orbit coupling is left out, which can move the gradients at and beside Gd. In our tests it moved some heavy elements' by next to nothing, and Bi's in Bi₂Se₃ by over half.", "The gradient at Gd is less sure than the known error says: in our tests on three metals, Gd's was 0.4 to 1.6 times the measured one.", "The gradients are those of the magnetic state, whose order, uneven filling of the orbitals or slight distortion can give a site a gradient or an asymmetry that the structure's symmetry forbids. Where it makes a site's atoms differ, the largest is given. An NQR line leaves out the hyperfine field of that order, which would split it.", "The remaining notes are on the crystal's structure and ground state.", "r²SCAN can choose the wrong magnetic order in a metal."], "caution": "Some of these results are doubtful; see the notes after them.", "values": {"sites": {"Gd": {"Vzz_1e21_V_per_m2": 6.29, "asymmetry": 0.1, "isotope": "155Gd", "quadrupole_coupling_size_MHz": 193, "highest_NQR_line_MHz": 96.7}, "Rh": {"Vzz_1e21_V_per_m2": 3.39, "asymmetry": 0.04}, "Al": {"Vzz_1e21_V_per_m2": -1.77, "asymmetry": 0.19, "Vzz_axis": "along c", "isotope": "27Al", "quadrupole_coupling_size_MHz": 6.28, "highest_NQR_line_MHz": 1.87}}}, "structure": {"cell": {"a": 5.575, "c": 8.677}, "sites": [["Gd", "4f", "1/3", "2/3", 0.0555], ["Rh", "2a", 0, 0, 0], ["Al", "6h", 0.8381, 0.6762, 0.25]], "relaxed_in": "r²SCAN", "starting_structure": "a calculated one from the Alexandria database"}, "ground_state": {"method": "r²SCAN", "program": "dft", "energy_above_hull_meV_per_atom": 0, "magnetic_order": "antiferromagnetic", "kind_of_order_is_decided_in_this_method": false}, "notes_on_the_results": {"notes": ["By Löwdin's projections, Al's p orbital along the axis of Vzz holds 0.87 electrons, and the two across it 0.73 each on average. These counts move charge from anions to cations, so they compare only between sites with like neighbours, and to about 0.03 electron. In our tests an imbalance of under 0.2 electron followed the gradient poorly.", "At Gd and Rh, a coarser mesh of k-points may change the gradient by up to a quarter, or by 0.04 × 10²¹ V/m² where it is small.", "The remaining notes are on the crystal's structure and ground state.", "The magnetic order is undecided, since the lowest states are too close to rank with confidence."]}, "run_times": {"this_property": ["r²SCAN single point with electric field gradients, 2 runs (24 atoms, spin-polarised): 2.7 min (192 k-points) and 3.1 min (400 k-points) on 16 vCPUs (Intel Xeon).", "r²SCAN single point (24 atoms, 300 k-points, spin-polarised): 5.4 min on 16 vCPUs (Intel Xeon).", "Together these used 3.0 vCPU-hours."]}}